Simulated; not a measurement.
{"formula": "CeRu4P12", "space_group": "Im-3", "property": "the band gap in LAK, TASK, mTASK or HLE17, semilocal stand-ins for a hybrid", "method": {"name": "a meta-GGA made for gaps, starting from the crystal as relaxed in r²SCAN", "program": "VASP 6.6.1", "settings": {"functional": "mTASK"}, "run_in": "mTASK", "in_general": "Each meta-GGA is self-consistent on the ground state's structure and magnetic order, without spin–orbit coupling. Against measured gaps, our mean signed errors for s–p semiconductors and for insulators over 4.5 eV were: TASK +0.1 and −0.5 eV, mTASK +0.4 and +0.5, LAK −0.2 and −2.4, HLE17 −0.3 and −1.7, and r²SCAN −0.6 and −2.5. All were low for oxides with empty d shells, and TASK averaged −0.7 in oxides and fluorides. VASP gives the levels, and our own scripts find the band edges. Any check in GPAW calls Libxc through a wrapper of our own for LAK and HLE17, and makes some of its PAW files afresh.", "caveats": ["In an insulator, potentials of this kind put the f levels of Ce too near the Fermi level. So a real gap that involves them usually comes out too small, and is often missing where the shell holds electrons."]}, "notes": ["In an insulator, potentials of this kind put the f levels of Ce too near the Fermi level. So a real gap that involves them usually comes out too small, and is often missing where the shell holds electrons."], "structure": {"cell": {"a": 8.065}, "sites": [["Ce", "2a", 0, 0, 0], ["Ru", "8c", 0.25, 0.25, 0.25], ["P", "24g", 0, 0.1436, 0.3567]], "relaxed_in": "r²SCAN", "starting_structure": "a calculated one from the Materials Project"}, "values": {"band_gap_in_mTASK_in_eV": 0.48, "excess_of_the_least_direct_gap_over_the_band_gap_in_mTASK_in_eV": 0.09}, "notes_on_the_results": {"notes": ["Band gap in mTASK, by VASP, on the structure and in the magnetic order that r²SCAN gave: 0.48 eV, indirect. The least direct gap is 0.57 eV. That is in the zone of the magnetic cell, which is twice as large as the crystal's primitive cell and folds its bands.", "Band gap in r²SCAN itself, by our DFT code in the ground state: 0.41 eV, indirect.", "Moments within atomic spheres in mTASK: Ce 0.67 μB (r²SCAN has 0.69)."]}, "run_times": {"this_calculation": ["VASP, mTASK ground state and band-edge search, including its r²SCAN start (34 atoms, 54 k-points, spin-polarised): 50 min on 16 vCPUs (AMD EPYC)."]}}